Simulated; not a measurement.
{"formula": "BaNiF4", "space_group": "Cmc2_1", "property": "relaxed structure and ground state", "method": {"name": "PBE", "program": "dft", "in_general": "The crystal is relaxed with density functional theory in a plane-wave PAW code, using PBE, a GGA functional, with spin. DFT starts from a learned potential's guess (PET-MAD or PET-OMat) where that lies near the starting structure, and from the starting structure too where the guess goes far. A few collinear magnetic orders are tried wherever a moment survives, and the relaxation keeps the starting symmetry unless such an order lowers it. All this is at 0 K, for perfectly ordered crystals, without zero-point energy, spin–orbit coupling, a Hubbard U or long-range dispersion forces."}, "structure": {"cell": {"a": 4.194, "b": 14.801, "c": 5.867}, "sites": [["Ba", "4a", 0, 0.147, 0], ["Ni", "4a", 0, 0.4134, 0.0428], ["F", "4a", 0, 0.0814, 0.55], ["F", "4a", 0, 0.3021, 0.2358], ["F", "4a", 0, 0.3366, 0.767], ["F", "4a", 0, 0.473, 0.3588]], "relaxed_in": "PBE", "starting_structure": "a measured one from the Crystallography Open Database", "before_relaxation": {"space_group": "Cmc2_1", "cell": {"a": 4.159, "b": 14.492, "c": 5.808}, "sites": [["Ba", "4a", 0, 0.1458, 0], ["Ni", "4a", 0, 0.4122, 0.0363], ["F", "4a", 0, 0.0798, 0.5411], ["F", "4a", 0, 0.302, 0.2384], ["F", "4a", 0, 0.3329, 0.7665], ["F", "4a", 0, 0.4757, 0.3497]]}}, "values": {"volume_Å3_per_atom": 15.17, "density_g_per_cm3": 4.96, "formation_energy_eV_per_atom": -2.81, "band_gap_eV": 1.64, "least_direct_gap_eV": 1.64, "magnetic_order": "antiferromagnetic", "net_spin_moment_μB_per_formula_unit": 0.0, "largest_atomic_spin_moment_μB": 1.59}, "measured": ["Measured at an unlisted temperature: a = 4.159 Å, b = 14.492 Å and c = 5.808 Å (Kim et al., Journal of the American Chemical Society, 2010; COD 4103705). The relaxed volume is 4.0% larger. In the measured cell, the relaxed fractional coordinates put every atom within 0.06 Å of its measured place."], "notes_on_the_results": {"notes": ["Relaxed BaNiF₄: space group Cmc2_1, 12 atoms in the primitive cell, 15.17 Å³ per atom, 4.96 g/cm³", "Neighbours: Ba has 11 F at 2.63 to 3.39 Å [2 more F at 3.93 Å]. Ni has 6 F at 1.98 to 2.10 Å [NiF₆ octahedron, angles 81 to 97°]. F1 has 2 Ni at 2.10 Å (175° apart) and 3 Ba (1 at 2.81, 1 at 3.37 and 1 at 3.39 Å). F2 has 1 Ni at 2.00 Å and 3 Ba (1 at 2.68 and 2 at 2.71 Å). F3 has 1 Ni at 1.98 Å and 3 Ba (2 at 2.63 and 1 at 3.12 Å). F4 has 2 Ni at 2.00 and 2.05 Å (148° apart) and 2 Ba at 2.87 Å. The shortest Ba–Ni distance is 3.52 Å and Ni–Ni 3.90 Å.", "Formation energy: −2.810 eV per atom, from bcc Ba (space group Im-3m), ferromagnetic fcc Ni (space group Fm-3m) and F₂ molecules.", "Magnetism: antiferromagnetic, with no net moment. Spins are opposed in all of the Ni–Ni pairs at 3.90 Å and in all at 4.19 Å. The spins form alternating (112) layers, 2.4 Å apart. The pairs that F bridges at over 140° are Ni–F–Ni at 3.90 Å (148°) and 4.19 Å (175°), all opposed. The moments within atomic spheres, whose radii are about 0.4 of each atom's shortest bond and so grow with it, are Ni ±1.59, F2 ±0.05, F3 ±0.05 μB.", "This is the lowest state found from nine collinear starts. On the structure relaxed from parallel spins, rougher runs with fewer k-points give the states these energies in meV per Ni, by the share of Ni–Ni pairs that are opposed: this order (all at 3.89 Å, all at 4.20 Å and half at 6.05 Å), −71; half at 3.89 Å, all at 4.20 Å and half at 6.05 Å, −62; none at 3.89 Å, all at 4.20 Å and half at 6.05 Å, −52; all at 3.89 Å, none at 4.20 Å and none at 6.05 Å, −21; parallel, 0. With each relaxed and with the full k-points, this state lies 77 meV per Ni below parallel spins. The list leaves out further states, from −21 up.", "Band gap (PBE): 1.64 eV, direct. That is in the zone of the magnetic cell, which is twice as large as the crystal's primitive cell and folds its bands."]}, "run_times": {"this_calculation": ["PBE single point, 13 runs: from 7 s (12 atoms, 36 k-points, spin-polarised, light settings) to 33 s (24 atoms, 18 k-points, spin-polarised, light settings) on 4 vCPUs, summing to 3.5 min.", "PBE single point (24 atoms, 120 k-points, spin-polarised): 28 s on 16 vCPUs (AMD EPYC).", "PBE relaxation (12 atoms, 48 k-points, spin-polarised, 6 steps): 20 s on 4 vCPUs (AMD EPYC).", "PBE relaxation (24 atoms, 24 k-points, spin-polarised, 6 steps): 12 s on 16 vCPUs (Intel Xeon).", "PBE single point with band energies, 2 runs (24 atoms, 120 k-points, spin-polarised): 48 s (bands at 47 k-points) and 74 s (bands at 85 k-points) on 16 vCPUs (Intel Xeon).", "Together these used 58 vCPU-minutes."]}}